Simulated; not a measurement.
{"formula": "Al6(BO3)5F3", "space_group": "P6_3/m", "property": "Seebeck coefficient against doping and temperature", "of": {"carriers": "electrons"}, "method": {"name": "Boltzmann equation at a constant relaxation time, on r²SCAN's bands with spin–orbit coupling", "program": "The DFT code and BoltzTraP2 26.3.1", "known_error": "In our only tests with gaps over 1 eV in r²SCAN, on three oxides and TiCoSb, whose gaps reach 2.2 eV, it fell short of all 14 measured coefficients, typically by a third. Our checks add no k-points between the lines that a note describes, so a value can occasionally be off by several times what they show, above all where many bands cross near an edge, as in a supercell."}, "notes": ["Each mass is that of one parabolic band with as many electrons and the same conductivity or Seebeck coefficient.", "The values without an axis are for grains of all orientations side by side.", "While one sign of carrier conducts, the coefficient depends on how the relaxation time changes with energy, and not on its length. The second set of values has scattering in proportion to the density of states, which in doped crystals missed measurements by more, nearly always falling short, and sometimes had the wrong sign.", "The highest power factor is sought among the dopings of 10¹⁷ to 10²¹ per cm³ that give the coefficient the carriers' own sign, and leave the Fermi level within 0.5 eV of the gap.", "Doping only moves the Fermi level in the static crystal's bands, which is crude at 10²¹ per cm³. Phonon drag and polarons are left out, and whether the crystal can be so doped or so heated isn't calculated.", "The remaining notes are on the crystal's structure and ground state.", "The gap in r²SCAN is typically 20 to 30% too narrow, by our tests."], "values": {"net_doping_per_cm3": [1e+18, 1e+19, 1e+20, 1e+21], "seebeck_coefficient_microvolt_per_K": {"300 K": [-428, -236, -82, -12], "600 K": [-519, -322, -143, -21], "900 K": [-570, -373, -185, -32]}, "seebeck_coefficient_with_scattering_by_density_of_states_microvolt_per_K": {"300 K": [-381, -191, -49, 22], "600 K": [-466, -271, -95, 32], "900 K": [-515, -318, -130, 26]}, "seebeck_coefficient_by_axis_microvolt_per_K": {"a": {"300 K": [-428, -236, -82, -13], "600 K": [-519, -323, -144, -21], "900 K": [-572, -374, -186, -32]}, "c": {"300 K": [-428, -235, -81, -11], "600 K": [-517, -321, -140, -20], "900 K": [-568, -371, -182, -32]}}, "conductivity_over_relaxation_time_1e18_per_ohm_m_s": {"300 K": [0.045, 0.45, 4.2, 23], "600 K": [0.042, 0.42, 3.9, 21], "900 K": [0.037, 0.37, 3.5, 18]}, "conductivity_over_relaxation_time_by_axis_1e18_per_ohm_m_s": {"a": {"300 K": [0.046, 0.46, 4.3, 24], "600 K": [0.043, 0.43, 4.0, 22], "900 K": [0.039, 0.38, 3.6, 19]}, "c": {"300 K": [0.043, 0.42, 3.9, 20], "600 K": [0.039, 0.39, 3.6, 18], "900 K": [0.035, 0.35, 3.2, 16]}}, "fermi_level_above_the_conduction_band_bottom_eV": {"300 K": [-0.06, 0.0, 0.12, 0.45], "600 K": [-0.18, -0.06, 0.1, 0.43], "900 K": [-0.33, -0.15, 0.06, 0.4]}, "conductivity_mass_in_electron_masses": {"300 K": [0.63, 0.63, 0.68, 1.2], "600 K": [0.67, 0.68, 0.72, 1.4], "900 K": [0.75, 0.76, 0.81, 1.6]}, "seebeck_mass_in_electron_masses": {"300 K": [0.6, 0.6, 0.61, 0.4], "600 K": [0.61, 0.61, 0.61, 0.35], "900 K": [0.61, 0.61, 0.6, 0.36]}, "highest_power_factor_over_relaxation_time_1e10_W_per_m_K2_s": {"300 K": 3.1, "600 K": 7.9, "900 K": 12}, "doping_at_that_power_factor_per_cm3": {"300 K": 4e+19, "600 K": 9e+19, "900 K": 1e+20}, "seebeck_coefficient_at_that_power_factor_microvolt_per_K": {"300 K": -136, "600 K": -148, "900 K": -164}, "gap_of_these_bands_eV": 7.03}, "structure": {"cell": {"a": 8.558, "c": 8.172}, "sites": [["Al", "12i", 0.0152, 0.3525, 0.0753], ["B", "4f", "1/3", "2/3", 0.5543], ["B", "6h", 0.2335, 0.231, 0.25], ["O", "6h", 0.3029, 0.1167, 0.25], ["O", "12i", 0.0884, 0.8035, 0.1017], ["O", "12i", 0.1501, 0.561, 0.5545], ["F", "6h", 0.1128, 0.5001, 0.25]], "relaxed_in": "r²SCAN", "starting_structure": "a measured one from the Crystallography Open Database"}, "ground_state": {"method": "r²SCAN", "program": "dft", "energy_above_hull_meV_per_atom": 0, "magnetic_order": "none"}, "notes_on_the_results": {"notes": ["The bands have a gap of 7.03 eV, against a gap of 7.03 eV without spin–orbit coupling.", "Within 0.3 eV of their bottom, the conduction bands have minima at Γ (one valley).", "The sums count the calculated bands' states within 1.2 eV of the band edges, with BoltzTraP2's limit on the Fermi function's argument (fd._FD_XMAX) set to 60. For the second set, our script finds the mean squared velocity at each energy in bins of 0.005 meV, on up to eight randomly shifted k-meshes.", "BoltzTraP2 interpolated the bands from 110 k-points that symmetry leaves distinct, and misses further points near the edges by about 2 meV. The crystal's lattice planes lie up to 8.2 Å apart, so each k-point near a band edge was put on a line of 20 across the zone, at right angles to those planes. As a check, the sums were repeated with lines of half as many, and with a Fourier series that is smoother from one line to the next, each time with other random shifts. That changes the given tables of Seebeck coefficients and conductivities by 5% or less, with a coefficient's size taken as at least 86 μV/K and at most 500."]}, "run_times": {"this_property": ["r²SCAN+SOC single point with band energies, 2 runs (58 atoms, 3×3×3 k-mesh): 31 s (bands at 15 k-points) and 70 s (bands at 47 k-points) on 16 vCPUs (AMD EPYC).", "r²SCAN+SOC single point with band energies (58 atoms, 3×3×3 k-mesh, bands at 86 k-points): 4.5 min on 16 vCPUs (Intel Xeon).", "BoltzTraP2, band interpolation and Boltzmann transport, 3 runs (58 atoms, 27 bands): from 45 s (60 irreducible k-points) to 50 s (110 irreducible k-points) on 4 vCPUs (AMD EPYC), summing to 2.4 min.", "BoltzTraP2, band interpolation and search for valleys (58 atoms, 27 bands, 30 irreducible k-points): 2 s on 4 vCPUs (AMD EPYC).", "Together these used 1.8 vCPU-hours."]}}